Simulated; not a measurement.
{"formula": "Sr8NiAu2", "space_group": "C2/m", "property": "magnetic moments under pressure", "method": {"name": "r²SCAN, from cells of slightly less and more volume with the shape and atoms relaxed, at 0 K", "program": "dft", "known_error": "In our tests of r²SCAN on three strongly magnetic metals, the net moment's fall with pressure was within 12% of the measured one in two of them, but three times too small in YFe₂, and in 29 crystals whose d ln m/d ln V was 1 or more, another meta-GGA found no magnetic order in half, and typically differed by a factor of two in the rest."}, "notes": ["The values leave out spin–orbit coupling."], "caution": "The crystal's structure or ground state is in some doubt; see the notes after the results.", "structure": {"cell": {"a": 13.382, "b": 9.659, "c": 7.398, "beta": 107.91}, "sites": [["Sr", "4i", 0.1334, 0, 0.7538], ["Sr", "4i", 0.4208, 0, 0.2306], ["Sr", "8j", 0.1432, 0.2033, 0.2509], ["Ni", "2a", 0, 0, 0], ["Au", "4i", 0.3148, 0, 0.5578]], "relaxed_in": "r²SCAN", "starting_structure": "a calculated one from the Alexandria database"}, "values": {"log_moment_slope_with_log_volume": 7.72, "hydrostatic_bulk_modulus_GPa": 21.3}, "ground_state": {"method": "r²SCAN", "program": "dft", "energy_above_hull_meV_per_atom": 39, "magnetic_order": "ferromagnetic", "kind_of_order_is_decided_in_this_method": false}, "notes_on_the_results": {"notes": ["With 2% less and more volume (steps of 0.02 in ln V), and the shape and atoms relaxed, in the same magnetic order, the pressure changes by +0.44 and −0.41 GPa, which is a bulk modulus of 21.3 GPa. Each 1% of volume changes a by 0.30%, b by 0.33% and c by 0.36%, and the angles too.", "The integral of the spin density's size, which is 0.09 μB per atom, changes by −13.19% when squeezed and by +17.69% when stretched, so d ln m/d ln V is 7.72. The net moment changes by +0.005 and −0.001 μB per formula unit.", "The remaining notes are on the crystal's structure and ground state.", "The magnetic order is undecided, since no order with opposed spins was tried. DFT often gives a metal weak moments that the real one lacks, so this one's may not be real."]}, "run_times": {"this_property": ["r²SCAN relaxation in a fixed cell, 7 runs (11 atoms, 196 k-points, spin-polarised): from 77 s (2 steps) to 5.0 min (3 steps) on 16 vCPUs, summing to 22 min."]}}